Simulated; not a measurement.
{"formula": "Na4BrCl3", "space_group": "Pm-3m", "property": "refractive index and optical absorption", "method": {"name": "r²SCAN by independent particles, moved to HSE06's gap, without excitons, local fields, phonons or spin–orbit coupling", "program": "dft", "known_error": "In our tests on 54 crystals with direct gaps over 1.2 eV, it missed the refractive index measured below the gap by 3% on average, while Abbe numbers were about a quarter too high, and absorption near the edge was often only half the measured."}, "notes": ["The onsets rest on HSE06's gap, which is too narrow in such halides, and leave out excitons, which lower a real edge and so take back part of that error. In our tests on five, that gap lay from 1.5 eV under the measured edge of absorption to 0.3 above it.", "The remaining notes are on the crystal's structure and ground state.", "The gap of a halide in r²SCAN is typically 25 to 35% too narrow, by our tests."], "caution": "Some of these results are doubtful; see the notes after them.", "values": {"refractive_index_at_long_wavelengths": 1.61, "electronic_permittivity": 2.58, "refractive_index_at_589_nm": 1.63, "abbe_number": 45, "onset_of_direct_absorption_at_1_per_μm_eV": 6.2, "onset_above_band_gap_eV": 0.01, "onset_of_direct_absorption_at_10_per_μm_eV": 6.87, "direct_absorption_at_589_nm_per_μm": 0, "efficiency_of_an_ideal_solar_cell_0.5_μm_thick_by_direct_absorption_percent": 0.0}, "structure": {"cell": {"a": 5.702}, "sites": [["Na", "1a", 0, 0, 0], ["Na", "3c", 0, 0.5, 0.5], ["Br", "1b", 0.5, 0.5, 0.5], ["Cl", "3d", 0.5, 0, 0]], "relaxed_in": "r²SCAN", "starting_structure": "a calculated one from the Alexandria database"}, "ground_state": {"method": "r²SCAN", "program": "dft", "energy_above_hull_meV_per_atom": 10, "magnetic_order": "none"}, "notes_on_the_results": {"notes": ["Every transition is moved up by 0.53 eV, which makes the least direct gap 6.19 eV, as in HSE06. That is also its band gap.", "The transition across r²SCAN's least direct gap, at Γ, is allowed: its Kane energy 2|p|²/m is 9.31 eV, as a mean over polarisations. That is summed over the 3 transitions within about 0.03 eV of the lowest.", "Up to 13 eV, the mean ε₂, smoothed by 0.1 eV, has peaks of 5.2 at 9.6 eV, 4.8 at 11.7 eV and 4.5 at 12.3 eV.", "Spin–orbit coupling, which is left out, narrows the band gap by 0.09 eV, and may move the onsets by as much."]}, "run_times": {"this_property": ["HSE06 single point (8 atoms, 32 k-points): 9 s on 16 vCPUs (Intel Xeon).", "r²SCAN single point with independent-particle optics (8 atoms, 5×5×5 k-mesh, 70 bands, k·p interpolation between the k-points): 21 s on 4 vCPUs (Intel Xeon).", "r²SCAN single point with independent-particle optics (8 atoms, 5×5×5 k-mesh, 1 k-point for the optics, 23 empty bands): 6 s on 4 vCPUs (Intel Xeon).", "Together these used 4.2 vCPU-minutes."]}}